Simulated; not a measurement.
{"material": "Al0.67Sc0.33N with Ga on 8.33% of the cation sites, as a (0001) film at +3% biaxial strain", "series": ["Al0.67Sc0.33N with 4 X on cation sites, in a cell of 48 formula units, as a film at +3% strain: the element X changes", "Al0.67Sc0.33N with 4 Ga on cation sites, in a cell of 48 formula units, as a film: the strain changes", "Al0.67Sc0.33N with n Ga on cation sites, in a cell of 48 formula units, as a film at +3% strain: the number n changes"], "method": "Plane-wave PAW DFT in our DFT code, with static nuclei, in a neutral periodic cell of 48 formula units, Al28Sc16Ga4N48. Structures were searched with the learned potential PET-MAD, which also proposed the steps, and relaxed on r²SCAN+rVV10's forces at the k-point (¼, ¼, ¼). Values in r²SCAN, PBEsol and LDA are each relaxed again in that functional, on its own lattice, and HSE06's are single points on the r²SCAN+rVV10 structures. Energies, gaps and charges are taken on four k-points that include Γ, after a search for lower electronic states, which also tries spin in the main method, and in the others if the gap is narrow. A gap is between the last filled and the first empty level there, a defect's included. The smooth cutoff is centred at 570 eV, or 510 eV in HSE06. The film is a bulk cell with no surfaces, whose plane is held at this strain from the same composition's stress-free wurtzite phase (positive is tensile). Its height is free. The cations are in one fixed quasi-random arrangement. Coordinations are Hoppe's effective ones, with their weighted bond lengths. The layered structure is the wurtzite's own cell, relaxed with each column's mean buckling held at zero, so it needn't be a minimum. Two cells' levels are lined up by the mean electrostatic potential at their N atoms. There is no vibrational, surface or interface energy.", "known_errors": ["The checks against measurements give mean differences, for r²SCAN+rVV10 unless another method is named. Our marks were set beforehand. A value's is in brackets, and changes between compositions or stresses have to be within 50% of their size, with 80% going the right way.", "The lattice constant a, against AlScN and GaScN films: 0.8% off on 13 values (mark 1%); the changes are 31% off; 9 of 9 go the right way. This met our marks.", "The ratio c/a, against AlScN, AlBN, GaScN and ZnMgO films: 0.9% off on 20 values (mark 1.5%); the changes are 33% off; 12 of 12 go the right way. This met our marks.", "The HSE06 gap, against AlScN, AlBN, AlYN and ZnMgO films: 12% off on 13 values (mark 10%); the changes are 39% off; 7 of 8 go the right way. This missed our marks.", "The dopant's share past which rock salt is lower than wurtzite, against where it first appears in films: 33% off on 4 values (mark 25%). This missed our marks. It's 49% against 35 to 40% in AlScN, 37% against 58% in ZnMgO, and 19% against 30% in AlCrN.", "Other dopants weren't checked, nor the effects of vacancies or strain.", "VASP's r²SCAN+rVV10 differs by 1% on 7 energies (of 339 meV per formula unit on average).", "In undoped crystals, on 33 energies (of 350 meV per formula unit on average), the differences from the RPA are 3% for r²SCAN+rVV10, 5% for r²SCAN, 9% for PBEsol, 6% for LDA and 4% for HSE06.", "A doped cell's stress-free phases are searched twice, the second time harder. So a lower form may remain.", "Another quasi-random arrangement of the dopants changed 36 energies between phases by 5% on average, and 27 meV per formula unit at most."], "energy_over_the_wurtzite_phase_meV_per_formula_unit": {"layered hexagonal (held flat)": {"r²SCAN+rVV10": 82.5, "r²SCAN": 93.4, "PBEsol": 53.3, "LDA": 44.7, "HSE06": 84.2, "methods_agree_on_the_sign": "yes"}}, "lowest_of_these": {"r²SCAN+rVV10": "wurtzite", "r²SCAN": "wurtzite", "PBEsol": "wurtzite", "LDA": "wurtzite", "HSE06": "wurtzite"}, "changes": {"from": "Al0.67Sc0.33N with Ga on 8.33% of the cation sites, as a (0001) film at 0% biaxial strain", "the layered hexagonal (held flat) phase's energy over the wurtzite phase's, in meV per formula unit": {"r²SCAN+rVV10": -162.3, "r²SCAN": -162.6, "PBEsol": -152.4, "LDA": -154.1, "HSE06": -161.0, "methods_agree_on_the_sign": "yes"}, "the wurtzite phase's gap, in eV": {"r²SCAN+rVV10": -0.8, "r²SCAN": -0.77, "PBEsol": -0.84, "LDA": -0.9, "HSE06": -0.81, "methods_agree_on_the_sign": "yes"}, "the wurtzite phase's last filled and first empty levels, in eV": {"HSE06": [0.55, -0.26]}}, "phases": {"wurtzite": {"search": "PET-MAD relaxed 17 starts, of which 17 kept this phase, and r²SCAN+rVV10 refined 1.", "r²SCAN+rVV10": {"a_A": 3.364, "c_A": 4.804, "c_over_a": 1.428, "mean_u": 0.4149, "least_and_most_buckling_of_a_column_A": [0.19, 0.51], "volume_per_cation_site_A3": 23.54, "by_element": {"Al": {"coordination": 4.0, "bond_A": 1.927, "bader_charge_e": 2.49}, "Sc": {"coordination": 4.2, "bond_A": 2.11, "bader_charge_e": 1.9}, "Ga": {"coordination": 3.9, "bond_A": 1.979, "bader_charge_e": 1.63}, "N": {"coordination": 3.8, "bond_A": 1.974, "bader_charge_e": -2.22}}, "mean_stress_in_the_plane_GPa": 7.4}, "r²SCAN": {"a_A": 3.367, "c_A": 4.832}, "PBEsol": {"a_A": 3.369, "c_A": 4.762}, "LDA": {"a_A": 3.345, "c_A": 4.696}, "gap_eV": {"r²SCAN+rVV10": 2.91, "r²SCAN": 2.99, "PBEsol": 2.38, "LDA": 2.27, "HSE06": 3.77}}, "layered hexagonal (held flat)": {"r²SCAN+rVV10": {"a_A": 3.364, "c_A": 4.39, "c_over_a": 1.305, "mean_u": 0.5, "least_and_most_buckling_of_a_column_A": [0.0, 0.0], "volume_per_cation_site_A3": 21.51, "by_element": {"Al": {"coordination": 4.2, "bond_A": 1.936, "bader_charge_e": 2.51}, "Sc": {"coordination": 4.7, "bond_A": 2.089, "bader_charge_e": 1.87}, "Ga": {"coordination": 4.0, "bond_A": 1.963, "bader_charge_e": 1.68}, "N": {"coordination": 4.2, "bond_A": 1.982, "bader_charge_e": -2.23}}, "mean_stress_in_the_plane_GPa": -8.6}, "r²SCAN": {"a_A": 3.367, "c_A": 4.404}, "PBEsol": {"a_A": 3.369, "c_A": 4.375}, "LDA": {"a_A": 3.345, "c_A": 4.328}, "gap_eV": {"r²SCAN+rVV10": 1.9, "r²SCAN": 1.92, "PBEsol": 1.5, "LDA": 1.45, "HSE06": 2.71}, "last_filled_and_first_empty_levels'_shifts_from_the_wurtzite_phase_eV": {"HSE06": [0.81, -0.25]}}}, "r²SCAN+rVV10_structure_of_the_wurtzite_phase": {"cell_A": [[10.092, 0.0, 0.0], [0.0, 11.653, 0.0], [0.0, 0.0, 9.609]], "fractional_positions": {"Al": "0.9987 0.0101 0.0043; 0.1657 0.2418 0.0058; 0.9972 0.1597 0.2557; 0.9937 0.0074 0.5062; 0.1515 0.2537 0.5017; 0.9943 0.1692 0.7550; 0.1567 0.9260 0.2568; 0.9902 0.4940 0.5107; 0.9957 0.6709 0.7439; 0.1588 0.9223 0.7522; 0.3329 0.1680 0.2642; 0.5059 0.4059 0.2662; 0.5112 0.2462 0.5040; 0.3413 0.4959 0.0127; 0.5016 0.7479 0.0010; 0.5106 0.9197 0.2597; 0.5145 0.7508 0.5065; 0.5052 0.9113 0.7484; 0.8335 0.2426 0.0060; 0.6695 0.1598 0.2593; 0.6735 0.9982 0.5081; 0.8329 0.2486 0.5033; 0.6747 0.1643 0.7507; 0.8365 0.9221 0.2600; 0.6782 0.5020 0.5031; 0.8279 0.7516 0.5101; 0.6723 0.6684 0.7559; 0.8398 0.9234 0.7485", "Sc": "0.1596 0.4106 0.2337; 0.9978 0.4990 0.9791; 0.1621 0.7558 0.9950; 0.1571 0.7554 0.4893; 0.3333 0.9991 0.9975; 0.5008 0.2518 0.9951; 0.3360 0.9965 0.4862; 0.3285 0.1659 0.7309; 0.5060 0.4184 0.7325; 0.3394 0.6727 0.2413; 0.3289 0.4942 0.4821; 0.3346 0.6684 0.7397; 0.6703 0.9994 0.9909; 0.8307 0.4111 0.2400; 0.8358 0.7585 0.9874; 0.6704 0.6691 0.2416", "Ga": "0.1647 0.4118 0.7579; 0.9922 0.6721 0.2593; 0.8290 0.4112 0.7558; 0.6581 0.4971 0.0047", "N": "0.9964 0.0025 0.2030; 0.1646 0.2294 0.2046; 0.9935 0.1669 0.4524; 0.1431 0.4115 0.4508; 0.9994 0.0079 0.7017; 0.1457 0.2531 0.6986; 0.9992 0.1718 0.9530; 0.1815 0.4070 0.9725; 0.9942 0.5145 0.1951; 0.1578 0.7628 0.2231; 0.9806 0.6575 0.4683; 0.1482 0.9302 0.4524; 0.9974 0.5010 0.7154; 0.1540 0.7597 0.7133; 0.9994 0.6689 0.9391; 0.1526 0.9300 0.9512; 0.3372 0.0014 0.2296; 0.5018 0.2436 0.2196; 0.3312 0.1823 0.4678; 0.5190 0.4093 0.4678; 0.3339 0.9843 0.7089; 0.5161 0.2406 0.7040; 0.3234 0.1703 0.9488; 0.4951 0.4244 0.9505; 0.3471 0.4887 0.2215; 0.5050 0.7672 0.1981; 0.3468 0.6767 0.4671; 0.5212 0.9105 0.4572; 0.3205 0.4942 0.6983; 0.5185 0.7518 0.7033; 0.3414 0.6586 0.9743; 0.5008 0.9023 0.9446; 0.6703 0.0002 0.2117; 0.8332 0.2317 0.2031; 0.6711 0.1614 0.4577; 0.8327 0.4120 0.4601; 0.6706 0.9996 0.7089; 0.8333 0.2459 0.7007; 0.6779 0.1711 0.9467; 0.8197 0.4042 0.9643; 0.6520 0.4914 0.2090; 0.8414 0.7660 0.2057; 0.6717 0.6663 0.4592; 0.8358 0.9178 0.4609; 0.6826 0.5117 0.7004; 0.8322 0.7563 0.7118; 0.6588 0.6624 0.9579; 0.8495 0.9305 0.9433"}}, "run_times": ["one phase's search with PET-MAD, and its r²SCAN+rVV10 relaxations in our DFT code, 2 runs (96 atoms): 180 to 212 s each on 8 vCPUs (AMD EPYC).", "one phase's r²SCAN+rVV10 relaxations in our DFT code as a clamped film, with starts and steps from PET-MAD (96 atoms): 142 s on 8 vCPUs (AMD EPYC).", "one route's r²SCAN+rVV10 relaxations and elastic bands in our DFT code, with starts and steps from PET-MAD (96 atoms): 1,372 s on 8 vCPUs (Intel Xeon).", "r²SCAN+rVV10 single points in our DFT code, with a search for lower electronic states and Bader charges (96 atoms): 384 s on 8 vCPUs (AMD EPYC).", "the phases, bands and saddle relaxed again in r²SCAN, in our DFT code, with steps from PET-MAD (96 atoms): 345 s on 8 vCPUs (AMD EPYC).", "r²SCAN single points in our DFT code, with a search for lower electronic states (96 atoms): 188 s on 8 vCPUs (AMD EPYC).", "the phases, bands and saddle relaxed again in PBEsol, in our DFT code, with steps from PET-MAD (96 atoms): 318 s on 8 vCPUs (AMD EPYC).", "PBEsol single points in our DFT code, with a search for lower electronic states (96 atoms): 34 s on 8 vCPUs (AMD EPYC).", "the phases, bands and saddle relaxed again in LDA, in our DFT code, with steps from PET-MAD (96 atoms): 1,060 s on 8 vCPUs (Intel Xeon).", "LDA single points in our DFT code, with a search for lower electronic states (96 atoms): 128 s on 8 vCPUs (Intel Xeon).", "HSE06 single points in our DFT code, with a search for lower electronic states (96 atoms): 970 s on 16 vCPUs (Intel Xeon)."]}